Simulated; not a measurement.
{"material": "amorphous Ta₀.₈Si₀.₂O₁.₄₆N₀.₆₃ on GaN", "family": "amorphous insulators on GaN and silicon carbide", "design": {"channel": "GaN", "host": "Ta", "guest": "Si", "share": 0.2, "nitrogen": 0.3}, "what": "band alignment of amorphous Ta₀.₈Si₀.₂O₁.₄₆N₀.₆₃ on GaN(0001)", "method": "The line-up is the mean of 10 stacks in r²SCAN, and the insulator's edges are the median of 6 vibrating cells in dielectric-dependent PBE0. All were quenched with the learned potential PET-MAD. The channel's edges are HSE06's, with spin–orbit coupling. The code is our DFT code, but for the channel's lattice and spin–orbit shift and the permittivity, which are VASP's. The interfaces are abrupt, with no interlayer. A stack has a gap if r²SCAN gives it over 0.3 eV at its one k-point. The others are averaged in, and the barriers are unsound if they are the majority. The optical permittivity is from r²SCAN in VASP.", "check_against_measurements": {"summary": "Barriers for holes were compared with 18 photoemission values from three groups, mostly of simple oxides on GaN. A change of insulator within one group's values was 0.63 eV off, against 1.03 eV for predicting no change, but among the metal oxides alone it was hardly better than predicting no change. Barriers for electrons failed the same check (1.6 eV off, no better than no change), and oxynitrides, the interface's own dipole and the other properties are unchecked.", "properties": {"barrier for holes": {"bar": "missed, with an error in a change of 0.63 eV, where 0.5 was allowed and predicting no change gives 1.03", "least_change_taken_as_resolved": "0.65 eV"}}, "failed": {"barrier for electrons": "an error in a change of 1.63 eV, against a bar of 0.50 and 1.60 for predicting no change"}}, "known_limit": "Against 12 measured cases on GaN and SiC, ten of this method's conduction edges were within about 0.8 eV, as often high as low. MgO's was about 3 eV too low, and that of an oxide of Al and Ti 1.5 eV too high. So a change in the barrier for electrons between insulators was no better than predicting none.", "caveats": ["By our own rule, a cell is partly crystallised if its cations' strongest Bragg peak is over half a perfect crystal's. Glassy ones have 0.15 to 0.4 of it, and some lie between.", "The hybrid's gaps of these glasses can miss those of real films by about 2 eV either way. Silica's is 9.9 eV against a measured 8.9 (Afanas'ev and Stesmans, 2000), and MgO's barriers on GaN are 2.3 eV for holes and 0.1 for electrons, against a measured 1.2 and 2.8 (Supardan and colleagues, 2019)."], "against_photoemission": "This very pair wasn't compared. In the check's Ta₂O₅ on GaN, the insulator's conduction edge over the channel's valence edge is 0.78 eV above one group's measured value, and the barrier for holes is 0.44 eV above one group's measured value. Nitrogen moves the valence edge, and this design may miss by another amount.", "percent_of_stacks_with_a_gap": 100.0, "channel_gap_ev": 3.154, "values": {"electron_barrier_ev": 0.994, "hole_barrier_ev": -0.019, "insulator_gap_ev": 4.129, "density_g_cm3": 6.571, "optical_permittivity": 4.397}, "standard_errors_of_sampling": {"electron_barrier_ev": 0.133, "hole_barrier_ev": 0.097, "insulator_gap_ev": 0.098, "density_g_cm3": 0.089, "optical_permittivity": 0.069}, "partly_crystallised_but_counted_with_the_rest": {"stacks": "0 of 10", "cells_of_the_glass": "0 of 6"}, "definitions": "The barrier for holes is the channel's valence edge less the insulator's, and that for electrons is the insulator's conduction edge less the channel's. By our own rule, the glass's valence edge passes over one filled level for every 20 anions, which in oxides usually puts it 0.2 to 0.7 eV under the highest, and with nitrogen can put it further. Its conduction edge passes over up to as many empty levels that are spread over fewer than ten atoms.", "run_times": ["r²SCAN and HSE06 on the channel's crystal in our DFT code (4 atoms): 11 s on 16 vCPUs (Intel Xeon).", "melt, quench and vibrations of the glass with PET-MAD, 6 runs (108 atoms): 2,252 to 3,412 s each on 4 vCPUs (AMD EPYC).", "r²SCAN relaxation of the glass in our DFT code, 6 runs (108 atoms): 176 to 829 s each on 16 vCPUs (AMD EPYC, Intel Xeon).", "levels of the glass in our DFT code, once with HSE06 and twice with dielectric-dependent PBE0, 6 runs (108 atoms): 204 to 554 s each on 16 vCPUs (AMD EPYC, Intel Xeon).", "melt and quench of the insulator on the channel with PET-MAD, 10 runs (284 atoms): 505 to 2,742 s each on 16 vCPUs (AMD EPYC, Intel Xeon).", "r²SCAN relaxation of the stack in our DFT code, 10 runs (374 atoms): 469 to 1,177 s each on 16 vCPUs (Intel Xeon)."]}